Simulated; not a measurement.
{"formula": "Sr2LaIrO6", "space_group": "C2/m", "property": "electric field gradients and quadrupole couplings", "method": {"name": "r²SCAN", "program": "dft", "known_error": "These runs use the DFT code's usual PAW data, as the ground state did."}, "notes": ["The gradients are for atoms at rest. Vzz is the tensor's principal value of largest size. A coupling is the size of eQVzz/h, for the isotope's tabulated quadrupole moment Q (Stone, IAEA, INDC(NDS)-0833, 2021). A site's number counts its element's sites in the structure's order.", "Spin–orbit coupling is left out, which can move the gradients at and beside Ir. In our tests it moved some heavy elements' by next to nothing, and Bi's in Bi₂Se₃ by over half.", "The gradients are those of the magnetic state, whose order, uneven filling of the orbitals or slight distortion can give a site a gradient or an asymmetry that the structure's symmetry forbids. Where it makes a site's atoms differ, the largest is given. An NQR line leaves out the hyperfine field of that order, which would split it.", "The gradient at Ir depends on how its open d shell is filled, which spin–orbit coupling, left out here, can change. In our tests on four salts of Fe with nearly degenerate d orbitals, the splittings were mostly 1.6 to 3 times too large.", "The remaining notes are on the crystal's structure and ground state.", "The ground state's two gaps alone don't show whether spin–orbit coupling has inverted the bands.", "The magnetic orders were compared without spin–orbit coupling, which is strong on Ir, and can change which is lowest.", "r²SCAN can choose the wrong magnetic order, or give one to a crystal that really has none."], "caution": "The crystal's structure or ground state is in some doubt; see the notes after the results.", "values": {"sites": {"Sr": {"Vzz_1e21_V_per_m2": -2.89, "asymmetry": 0.4, "isotope": "87Sr", "quadrupole_coupling_size_MHz": 21.3, "highest_NQR_line_MHz": 3.5}, "La": {"Vzz_1e21_V_per_m2": -9.04, "asymmetry": 0.61, "isotope": "139La", "quadrupole_coupling_size_MHz": 45.0, "highest_NQR_line_MHz": 9.27}, "Ir": {"Vzz_1e21_V_per_m2": 26.3, "asymmetry": 0.01, "Vzz_axis": "towards a neighbouring O", "isotope": "191Ir", "quadrupole_coupling_size_MHz": 520, "highest_NQR_line_MHz": 260}, "O1": {"Vzz_1e21_V_per_m2": 5.58, "asymmetry": 0.37, "isotope": "17O", "quadrupole_coupling_size_MHz": 3.46, "highest_NQR_line_MHz": 1.01}, "O2": {"Vzz_1e21_V_per_m2": 7.59, "asymmetry": 0.3, "isotope": "17O", "quadrupole_coupling_size_MHz": 4.7, "highest_NQR_line_MHz": 1.38}}}, "structure": {"cell": {"a": 10.065, "b": 5.94, "c": 6.009, "beta": 124.29}, "sites": [["Sr", "4i", 0.2428, 0, 0.7204], ["La", "2a", 0, 0, 0], ["Ir", "2d", 0, 0.5, 0.5], ["O", "4i", 0.2826, 0, 0.1847], ["O", "8j", 0.0573, 0.265, 0.3303]], "relaxed_in": "r²SCAN", "starting_structure": "a guess, made by putting other elements into a structure that a learned potential had relaxed, and scaling its cell"}, "ground_state": {"method": "r²SCAN", "program": "dft", "energy_above_hull_meV_per_atom": 41, "magnetic_order": "antiferromagnetic"}, "notes_on_the_results": {"notes": ["By Löwdin's projections in the DFT code, Ir's d orbitals hold 6.72 electrons, and dxy + dx²−y² − (dxz + dyz)/2 − dz² is +0.53, with z along the axis of Vzz. These counts move charge from anions to cations, so they compare only between sites with like neighbours, and to about 0.03 electron. A positive imbalance makes Vzz more positive, but uneven p orbitals, which aren't counted, often outweigh it.", "The gradient at Ir is less sure than the known error says.", "The remaining notes are on the crystal's structure and ground state.", "Another structure of this formula, one built by analogy with a form of Sr₂CeIrO₆, in space group P2_1/c, lies 7 meV per atom below the crystal.", "Without a U, the gap in r²SCAN of a compound with moments on an open d shell can be several times too narrow.", "By the formula's charges, its Ir has four 5d electrons, and in an octahedron spin–orbit coupling usually leaves such an ion with no moment (J = 0). So the real crystal may well have no moments on Ir, and no order of them. In our tests K₂OsBr₆ and Ba₂YIrO₆ kept their moments even with the coupling, though both are really non-magnetic (Warzanowski et al., doi:10.1103/PhysRevB.108.125120, 2023; and Hammerath et al., arXiv:1707.06027, 2017)."]}, "run_times": {"this_property": ["r²SCAN single point with electric field gradients (20 atoms, 140 k-points, spin-polarised): 78 s on 4 vCPUs (Intel Xeon).", "r²SCAN single point (20 atoms, 140 k-points, spin-polarised): 34 s on 16 vCPUs (AMD EPYC).", "Together these used 14 vCPU-minutes."]}}